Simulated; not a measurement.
{"material": "amorphous La₀.₆Zr₀.₄O₁.₇ on Si", "family": "amorphous insulators on silicon, germanium and other cubic channels", "design": {"channel": "Si", "host": "La", "guest": "Zr", "share": 0.4, "nitrogen": 0}, "what": "one periodic stack of amorphous La₀.₆Zr₀.₄O₁.₇ and Si(001), with two interfaces", "formula": "La24Zr16O84Si88", "method": "A stack is periodic, with two abrupt interfaces on Si(001), and has no native oxide, interlayer, hydrogen or fixed charge. The insulator has just enough extra anions to take the electrons of the faces' cut bonds. The insulator was melted and quenched between the faces by the learned potential PET-MAD, with every mass set to 25 u, under restraints that keep the channel whole, its back bonds free of anions, the anions apart and the film unpolarised. Then r²SCAN relaxed it for up to about eight steps at one k-point, with the channel's inner planes held, and lined up the two sides by the potentials at their atoms. The insulator's edges are medians over 6 cells of the glass alone, which PET-MAD quenched and r²SCAN relaxed. They are from PBE0 with 1/ε∞ of exact exchange, in one snapshot of PET-MAD's zero-point and 300 K vibrations. The channel's edges are HSE06's at r²SCAN's lattice, with the valence edge raised as spin–orbit coupling raises r²SCAN's. The code is our DFT code, but for the channel's lattice and spin–orbit shift and the glass's ε∞, which are VASP's.", "check_against_measurements": {"summary": "This method failed its check, against internal photoemission from one group on 12 channels and photoemission from seven groups on silicon. Between channels, a change in the insulator's conduction edge over the channel's valence edge was 0.68 eV off (root mean square), where 0.5 was allowed and predicting no change gives 0.70. A change of insulator was 0.69 eV off for electrons, against 0.64, and 0.87 for holes, against 0.92. Without silica, both were about twice as far off as predicting no change. Against internal photoemission, the conduction edges of insulators other than silica lay 0.5 eV too low on silicon, on average, and 0.5 eV too high on germanium. Barriers for holes were 0.7 eV too high on average, and Al₂O₃'s and HfO₂'s on silicon 0.9 to 2.3 eV too high. Nine of the alloy channels weren't compared, SiGe among them. The channel's gap, which the barrier for electrons subtracts, is unchecked, as are the density, the permittivity and the bonds.", "properties": {}}, "caveats": ["The potential feels no long-range field, and it sets where the ions near the interface end up, and so the interface's dipole. Melting eight pairs again in r²SCAN moved their mean barriers by up to 0.7 eV, and the standard errors leave that out.", "A stack has a gap if r²SCAN gives it over 0.3 eV at its one k-point. The others are averaged in, and the mean is unsound if they are the majority.", "By our own rule, a cell is partly crystallised if its cations' strongest Bragg peak is over half a perfect crystal's. Glassy ones have 0.15 to 0.4 of it, and some lie between.", "The hybrid's gaps of these glasses can miss those of real films by about 2 eV either way. Silica's is 9.9 eV against a measured 8.9 (Afanas'ev and Stesmans, 2000)."], "against_photoemission": "This very pair wasn't compared. In the check's AlLaO₃ on Si, the insulator's conduction edge over the channel's valence edge is within 0.1 eV of one group's measured value, and the barrier for holes is 0.36 eV above what follows from that group's gap of the insulator. In the check's LaLuO₃ on Si, the insulator's conduction edge over the channel's valence edge is 0.12 eV below one group's measured value, and the barrier for holes is 0.21 eV above what follows from that group's gap of the insulator. In the check's LaScO₃ on Si, the insulator's conduction edge over the channel's valence edge is 0.18 eV below one group's measured value, and the barrier for holes is within 0.1 eV of what follows from that group's gap of the insulator. This design may miss by another amount.", "this_stack": {"electron_barrier_ev": 1.764, "hole_barrier_ev": 2.668, "r2scan_gap_at_one_k_point_ev": 1.255}, "mean_of_all_stacks": {"electron_barrier_ev": 1.835, "hole_barrier_ev": 2.598, "percent_with_a_gap": 100.0}, "partly_crystallised": false, "strongest_bragg_peak_of_the_cations": 0.271, "mean_atom_of_the_channel_faces": {"bonds_to_insulator_anions": 2.0, "bonds_to_insulator_cations": 0.0, "bonds_along_the_face": 0.0, "share_with_under_four_bonds": 0.0}, "largest_force_left_ev_angstrom": 0.063, "quench_ps": 13.8, "structure_from_learned_potential": {"lattice_angstrom": [[10.88, 0.0, 0.0], [0.0, 10.88, 0.0], [0.0, 0.0, 31.202]], "sites_fractional": [["Si", 0.9798, 0.9718, 0.4323], ["Si", 0.2612, 0.2788, 0.4376], ["Si", 0.9622, 0.4925, 0.438], ["Si", 0.2741, 0.7594, 0.4372], ["Si", 0.4753, 0.9773, 0.4319], ["Si", 0.7664, 0.2737, 0.4391], ["Si", 0.4849, 0.4764, 0.4394], ["Si", 0.7604, 0.7759, 0.4332], ["Si", 0.1172, 0.386, 0.3954], ["Si", 0.3617, 0.1251, 0.3944], ["Si", 0.1259, 0.8638, 0.3923], ["Si", 0.3804, 0.6198, 0.3938], ["Si", 0.6257, 0.3744, 0.3939], ["Si", 0.8736, 0.1276, 0.395], ["Si", 0.6237, 0.8813, 0.3887], ["Si", 0.8638, 0.6275, 0.3914], ["Si", 0.0015, 0.2509, 0.3506], ["Si", 0.2449, 0.9978, 0.3491], ["Si", 0.9987, 0.7442, 0.3484], ["Si", 0.2485, 0.5014, 0.3498], ["Si", 0.4977, 0.2466, 0.3507], ["Si", 0.7519, 0.0065, 0.3481], ["Si", 0.5008, 0.7471, 0.3485], ["Si", 0.7449, 0.4988, 0.3483], ["Si", 0.125, 0.125, 0.3051], ["Si", 0.375, 0.375, 0.3051], ["Si", 0.125, 0.625, 0.3051], ["Si", 0.375, 0.875, 0.3051], ["Si", 0.625, 0.125, 0.3051], ["Si", 0.875, 0.375, 0.3051], ["Si", 0.625, 0.625, 0.3051], ["Si", 0.875, 0.875, 0.3051], ["Si", 0.0, 0.0, 0.2615], ["Si", 0.25, 0.25, 0.2615], ["Si", 0.0, 0.5, 0.2615], ["Si", 0.25, 0.75, 0.2615], ["Si", 0.5, 0.0, 0.2615], ["Si", 0.75, 0.25, 0.2615], ["Si", 0.5, 0.5, 0.2615], ["Si", 0.75, 0.75, 0.2615], ["Si", 0.125, 0.375, 0.2179], ["Si", 0.375, 0.125, 0.2179], ["Si", 0.125, 0.875, 0.2179], ["Si", 0.375, 0.625, 0.2179], ["Si", 0.625, 0.375, 0.2179], ["Si", 0.875, 0.125, 0.2179], ["Si", 0.625, 0.875, 0.2179], ["Si", 0.875, 0.625, 0.2179], ["Si", 0.0, 0.25, 0.1743], ["Si", 0.25, 0.0, 0.1743], ["Si", 0.0, 0.75, 0.1743], ["Si", 0.25, 0.5, 0.1743], ["Si", 0.5, 0.25, 0.1743], ["Si", 0.75, 0.0, 0.1743], ["Si", 0.5, 0.75, 0.1743], ["Si", 0.75, 0.5, 0.1743], ["Si", 0.125, 0.125, 0.1308], ["Si", 0.375, 0.375, 0.1308], ["Si", 0.125, 0.625, 0.1308], ["Si", 0.375, 0.875, 0.1308], ["Si", 0.625, 0.125, 0.1308], ["Si", 0.875, 0.375, 0.1308], ["Si", 0.625, 0.625, 0.1308], ["Si", 0.875, 0.875, 0.1308], ["Si", 0.0038, 0.9963, 0.0842], ["Si", 0.2509, 0.2529, 0.087], ["Si", 0.0014, 0.4996, 0.086], ["Si", 0.2465, 0.7527, 0.0853], ["Si", 0.5002, 0.0022, 0.0861], ["Si", 0.754, 0.2457, 0.0849], ["Si", 0.5043, 0.4949, 0.0894], ["Si", 0.7503, 0.7503, 0.0881], ["Si", 0.132, 0.3808, 0.0416], ["Si", 0.378, 0.132, 0.0427], ["Si", 0.1256, 0.8709, 0.0356], ["Si", 0.3814, 0.622, 0.0485], ["Si", 0.6245, 0.3733, 0.0433], ["Si", 0.8834, 0.1248, 0.0386], ["Si", 0.6297, 0.8772, 0.044], ["Si", 0.8746, 0.6268, 0.044], ["Si", 0.0343, 0.2382, 0.9964], ["Si", 0.2392, 0.0279, 0.9986], ["Si", 0.9718, 0.7569, 0.993], ["Si", 0.2806, 0.4936, 0.0006], ["Si", 0.4796, 0.2786, 0.9976], ["Si", 0.7708, 0.9761, 0.9976], ["Si", 0.519, 0.7274, 0.0059], ["Si", 0.7283, 0.5204, 0.0024], ["O", 0.3133, 0.4542, 0.7553], ["O", 0.354, 0.8175, 0.5741], ["O", 0.6303, 0.8883, 0.5477], ["La", 0.4745, 0.2999, 0.7528], ["O", 0.5246, 0.8174, 0.7059], ["La", 0.5414, 0.9241, 0.9133], ["O", 0.6338, 0.4696, 0.7841], ["O", 0.8732, 0.3761, 0.4548], ["O", 0.533, 0.2469, 0.9501], ["O", 0.6233, 0.5081, 0.6931], ["La", 0.1413, 0.4761, 0.5292], ["O", 0.0935, 0.9643, 0.5627], ["O", 0.9851, 0.6779, 0.9483], ["O", 0.9061, 0.0473, 0.802], ["O", 0.8935, 0.3845, 0.6886], ["La", 0.4321, 0.2952, 0.5355], ["O", 0.0796, 0.6055, 0.68], ["O", 0.3823, 0.3656, 0.4497], ["O", 0.7116, 0.701, 0.6431], ["O", 0.3987, 0.3053, 0.8257], ["O", 0.0072, 0.3429, 0.5738], ["O", 0.0671, 0.0242, 0.885], ["O", 0.9041, 0.3913, 0.8739], ["La", 0.5971, 0.7047, 0.8174], ["O", 0.7016, 0.0358, 0.9569], ["O", 0.1983, 0.9671, 0.6906], ["O", 0.7027, 0.2287, 0.4833], ["Zr", 0.4423, 0.2989, 0.8908], ["La", 0.6222, 0.1721, 0.6535], ["Zr", 0.4451, 0.0567, 0.8167], ["La", 0.0819, 0.4444, 0.7364], ["Zr", 0.1188, 0.7676, 0.7036], ["O", 0.5382, 0.029, 0.4749], ["Zr", 0.313, 0.654, 0.6021], ["O", 0.9784, 0.8435, 0.7418], ["La", 0.0334, 0.066, 0.7237], ["O", 0.7763, 0.4761, 0.9557], ["O", 0.4468, 0.2617, 0.6819], ["Zr", 0.7548, 0.4345, 0.7305], ["Zr", 0.9282, 0.7093, 0.7876], ["O", 0.8744, 0.8695, 0.4508], ["O", 0.5597, 0.3659, 0.5983], ["O", 0.3843, 0.8631, 0.4493], ["O", 0.3907, 0.6431, 0.8047], ["O", 0.4029, 0.5433, 0.6494], ["Zr", 0.7636, 0.1443, 0.7723], ["La", 0.7628, 0.3224, 0.5569], ["La", 0.7739, 0.2546, 0.931], ["La", 0.2239, 0.7965, 0.8205], ["O", 0.2556, 0.2383, 0.8974], ["Zr", 0.3669, 0.6662, 0.9103], ["O", 0.5146, 0.6437, 0.5839], ["O", 0.278, 0.7598, 0.6553], ["O", 0.8434, 0.1366, 0.8773], ["La", 0.7682, 0.8424, 0.7033], ["O", 0.0306, 0.1172, 0.6421], ["O", 0.5203, 0.5151, 0.4879], ["La", 0.7697, 0.6785, 0.9168], ["O", 0.134, 0.6412, 0.5748], ["O", 0.0749, 0.2329, 0.7623], ["O", 0.7565, 0.7719, 0.773], ["La", 0.4106, 0.6292, 0.719], ["O", 0.2629, 0.0222, 0.8292], ["O", 0.835, 0.3074, 0.7906], ["La", 0.5573, 0.8459, 0.6176], ["O", 0.8843, 0.5382, 0.7617], ["O", 0.409, 0.0749, 0.7514], ["O", 0.9925, 0.802, 0.8385], ["La", 0.0283, 0.2339, 0.8351], ["La", 0.8912, 0.9769, 0.6053], ["La", 0.0451, 0.7974, 0.517], ["O", 0.6306, 0.6341, 0.9873], ["O", 0.444, 0.771, 0.9637], ["Zr", 0.9004, 0.9666, 0.8616], ["O", 0.5136, 0.8989, 0.8282], ["Zr", 0.6109, 0.5339, 0.6264], ["O", 0.1305, 0.1265, 0.9843], ["O", 0.1333, 0.3423, 0.6687], ["O", 0.6354, 0.3434, 0.8757], ["Zr", 0.7539, 0.4227, 0.8357], ["O", 0.2184, 0.6216, 0.8691], ["O", 0.8068, 0.2216, 0.6187], ["O", 0.4351, 0.0067, 0.6506], ["O", 0.9721, 0.831, 0.6586], ["O", 0.1328, 0.4226, 0.831], ["O", 0.3279, 0.8366, 0.8888], ["O", 0.3178, 0.4672, 0.5668], ["O", 0.849, 0.0927, 0.5386], ["Zr", 0.976, 0.2916, 0.6383], ["O", 0.0043, 0.5655, 0.4809], ["Zr", 0.6729, 0.0464, 0.5199], ["O", 0.5513, 0.6982, 0.8926], ["La", 0.0741, 0.1471, 0.5308], ["O", 0.5916, 0.1565, 0.5594], ["O", 0.3996, 0.4797, 0.8853], ["La", 0.9298, 0.6427, 0.6207], ["O", 0.685, 0.7284, 0.4736], ["O", 0.7534, 0.8688, 0.8827], ["O", 0.2372, 0.7027, 0.4835], ["O", 0.7765, 0.4937, 0.599], ["O", 0.8108, 0.0533, 0.7189], ["La", 0.3176, 0.342, 0.6357], ["La", 0.5086, 0.7283, 0.512], ["O", 0.7064, 0.9741, 0.6422], ["Zr", 0.3808, 0.9411, 0.7098], ["O", 0.0536, 0.0062, 0.4757], ["La", 0.244, 0.981, 0.6147], ["O", 0.2476, 0.5668, 0.9561], ["O", 0.1047, 0.6593, 0.7666], ["O", 0.2847, 0.1878, 0.5755], ["O", 0.2878, 0.8015, 0.7418], ["O", 0.3754, 0.3835, 0.9852], ["O", 0.9906, 0.3061, 0.953], ["O", 0.6788, 0.2616, 0.7247], ["O", 0.8628, 0.8617, 0.9797], ["O", 0.3107, 0.9995, 0.9541], ["La", 0.0757, 0.4925, 0.9084], ["O", 0.781, 0.6063, 0.8465], ["Zr", 0.3056, 0.481, 0.8243], ["Zr", 0.246, 0.0548, 0.8951], ["O", 0.4508, 0.0993, 0.8815], ["O", 0.9058, 0.7848, 0.5677], ["O", 0.6034, 0.1493, 0.8], ["O", 0.211, 0.2635, 0.4871]]}, "structure_after_r2scan": {"lattice_angstrom": [[10.88, 0.0, 0.0], [0.0, 10.88, 0.0], [0.0, 0.0, 31.202]], "sites_fractional": [["Si", 0.9795, 0.9715, 0.4326], ["Si", 0.2618, 0.2802, 0.4365], ["Si", 0.9634, 0.4954, 0.4377], ["Si", 0.2758, 0.7617, 0.4374], ["Si", 0.474, 0.9822, 0.4323], ["Si", 0.7682, 0.2766, 0.4389], ["Si", 0.4862, 0.4761, 0.4388], ["Si", 0.7594, 0.7759, 0.4333], ["Si", 0.1178, 0.3884, 0.3953], ["Si", 0.3603, 0.126, 0.3937], ["Si", 0.1252, 0.8645, 0.3925], ["Si", 0.3813, 0.6219, 0.3939], ["Si", 0.6269, 0.375, 0.3935], ["Si", 0.8743, 0.1285, 0.3956], ["Si", 0.6232, 0.8844, 0.3895], ["Si", 0.8632, 0.6284, 0.3913], ["Si", 0.0019, 0.2517, 0.3506], ["Si", 0.2448, 0.9972, 0.3487], ["Si", 0.9988, 0.7443, 0.3483], ["Si", 0.2499, 0.5027, 0.3496], ["Si", 0.498, 0.2471, 0.3503], ["Si", 0.7524, 0.0069, 0.3483], ["Si", 0.5019, 0.7488, 0.3486], ["Si", 0.7457, 0.499, 0.3479], ["Si", 0.125, 0.125, 0.3051], ["Si", 0.375, 0.375, 0.3051], ["Si", 0.125, 0.625, 0.3051], ["Si", 0.375, 0.875, 0.3051], ["Si", 0.625, 0.125, 0.3051], ["Si", 0.875, 0.375, 0.3051], ["Si", 0.625, 0.625, 0.3051], ["Si", 0.875, 0.875, 0.3051], ["Si", 0.0, 0.0, 0.2615], ["Si", 0.25, 0.25, 0.2615], ["Si", 0.0, 0.5, 0.2615], ["Si", 0.25, 0.75, 0.2615], ["Si", 0.5, 0.0, 0.2615], ["Si", 0.75, 0.25, 0.2615], ["Si", 0.5, 0.5, 0.2615], ["Si", 0.75, 0.75, 0.2615], ["Si", 0.125, 0.375, 0.2179], ["Si", 0.375, 0.125, 0.2179], ["Si", 0.125, 0.875, 0.2179], ["Si", 0.375, 0.625, 0.2179], ["Si", 0.625, 0.375, 0.2179], ["Si", 0.875, 0.125, 0.2179], ["Si", 0.625, 0.875, 0.2179], ["Si", 0.875, 0.625, 0.2179], ["Si", 0.0, 0.25, 0.1743], ["Si", 0.25, 0.0, 0.1743], ["Si", 0.0, 0.75, 0.1743], ["Si", 0.25, 0.5, 0.1743], ["Si", 0.5, 0.25, 0.1743], ["Si", 0.75, 0.0, 0.1743], ["Si", 0.5, 0.75, 0.1743], ["Si", 0.75, 0.5, 0.1743], ["Si", 0.125, 0.125, 0.1308], ["Si", 0.375, 0.375, 0.1308], ["Si", 0.125, 0.625, 0.1308], ["Si", 0.375, 0.875, 0.1308], ["Si", 0.625, 0.125, 0.1308], ["Si", 0.875, 0.375, 0.1308], ["Si", 0.625, 0.625, 0.1308], ["Si", 0.875, 0.875, 0.1308], ["Si", 0.0039, 0.9953, 0.0845], ["Si", 0.2513, 0.2525, 0.0871], ["Si", 0.0013, 0.4993, 0.0864], ["Si", 0.2465, 0.7522, 0.0858], ["Si", 0.5004, 0.0015, 0.0865], ["Si", 0.7543, 0.2449, 0.0855], ["Si", 0.5038, 0.4948, 0.0897], ["Si", 0.75, 0.75, 0.0882], ["Si", 0.1302, 0.3799, 0.0421], ["Si", 0.378, 0.1298, 0.0431], ["Si", 0.1246, 0.8685, 0.0361], ["Si", 0.3795, 0.6211, 0.049], ["Si", 0.6237, 0.371, 0.0443], ["Si", 0.8823, 0.1234, 0.0396], ["Si", 0.6278, 0.876, 0.0442], ["Si", 0.8737, 0.6251, 0.0447], ["Si", 0.0329, 0.2353, 0.9975], ["Si", 0.2377, 0.0256, 0.9998], ["Si", 0.9692, 0.7551, 0.9939], ["Si", 0.2798, 0.491, 0.0015], ["Si", 0.4789, 0.2766, 0.9986], ["Si", 0.77, 0.9751, 0.9985], ["Si", 0.5182, 0.7249, 0.0064], ["Si", 0.7276, 0.5183, 0.0039], ["O", 0.311, 0.4493, 0.7562], ["O", 0.3525, 0.8148, 0.5748], ["O", 0.6264, 0.8894, 0.5454], ["La", 0.4712, 0.2935, 0.753], ["O", 0.524, 0.8114, 0.7077], ["La", 0.5429, 0.9204, 0.9133], ["O", 0.6308, 0.4642, 0.7841], ["O", 0.8751, 0.3787, 0.4548], ["O", 0.5322, 0.2448, 0.9511], ["O", 0.6259, 0.5033, 0.6926], ["La", 0.1424, 0.4755, 0.5284], ["O", 0.0951, 0.9643, 0.563], ["O", 0.9834, 0.6764, 0.9493], ["O", 0.905, 0.043, 0.8025], ["O", 0.8941, 0.3703, 0.691], ["La", 0.4348, 0.2896, 0.5342], ["O", 0.0655, 0.6059, 0.6806], ["O", 0.3845, 0.3644, 0.4484], ["O", 0.7107, 0.7008, 0.6428], ["O", 0.396, 0.2999, 0.8265], ["O", 0.0069, 0.3403, 0.5724], ["O", 0.0658, 0.0207, 0.8854], ["O", 0.901, 0.3887, 0.8748], ["La", 0.5952, 0.7018, 0.8174], ["O", 0.7011, 0.0351, 0.9578], ["O", 0.1969, 0.963, 0.6919], ["O", 0.7036, 0.2326, 0.4832], ["Zr", 0.4399, 0.2941, 0.8915], ["La", 0.6249, 0.1708, 0.6539], ["Zr", 0.4433, 0.0521, 0.8175], ["La", 0.0793, 0.4407, 0.7363], ["Zr", 0.1156, 0.7644, 0.7041], ["O", 0.5325, 0.0415, 0.4751], ["Zr", 0.3123, 0.6519, 0.6021], ["O", 0.9773, 0.8411, 0.7427], ["La", 0.0285, 0.0624, 0.723], ["O", 0.7761, 0.4728, 0.9573], ["O", 0.4455, 0.2566, 0.6817], ["Zr", 0.7536, 0.4289, 0.731], ["Zr", 0.9256, 0.7055, 0.7877], ["O", 0.8735, 0.8697, 0.4509], ["O", 0.5621, 0.365, 0.5983], ["O", 0.3852, 0.8663, 0.4499], ["O", 0.39, 0.638, 0.8056], ["O", 0.405, 0.5423, 0.6493], ["Zr", 0.7613, 0.1397, 0.7732], ["La", 0.7662, 0.3204, 0.5571], ["La", 0.7723, 0.2525, 0.9306], ["La", 0.2202, 0.7903, 0.8208], ["O", 0.256, 0.2315, 0.8992], ["Zr", 0.366, 0.6627, 0.9104], ["O", 0.5166, 0.643, 0.5836], ["O", 0.2708, 0.7529, 0.6555], ["O", 0.8424, 0.1311, 0.8778], ["La", 0.7647, 0.8393, 0.7033], ["O", 0.0371, 0.1208, 0.6418], ["O", 0.5205, 0.5121, 0.4878], ["La", 0.768, 0.6708, 0.9167], ["O", 0.1331, 0.6391, 0.5748], ["O", 0.0728, 0.2281, 0.762], ["O", 0.7542, 0.7675, 0.773], ["La", 0.4118, 0.6233, 0.7199], ["O", 0.2611, 0.0163, 0.8298], ["O", 0.8334, 0.3022, 0.7916], ["La", 0.5593, 0.8467, 0.6156], ["O", 0.8812, 0.5332, 0.7625], ["O", 0.4083, 0.0678, 0.7521], ["O", 0.9904, 0.7965, 0.8389], ["La", 0.0267, 0.2277, 0.8349], ["La", 0.8924, 0.9808, 0.6051], ["La", 0.047, 0.7979, 0.5168], ["O", 0.6298, 0.6311, 0.9885], ["O", 0.4443, 0.7671, 0.9638], ["Zr", 0.8995, 0.9616, 0.8622], ["O", 0.5158, 0.8966, 0.8298], ["Zr", 0.6131, 0.533, 0.6263], ["O", 0.1302, 0.1248, 0.9854], ["O", 0.135, 0.3535, 0.6663], ["O", 0.6341, 0.3406, 0.8763], ["Zr", 0.7514, 0.4185, 0.8357], ["O", 0.2171, 0.617, 0.8696], ["O", 0.8109, 0.217, 0.6187], ["O", 0.4339, 0.0002, 0.6513], ["O", 0.9722, 0.8358, 0.6589], ["O", 0.1328, 0.4162, 0.8328], ["O", 0.326, 0.833, 0.8895], ["O", 0.319, 0.4672, 0.5661], ["O", 0.8504, 0.0933, 0.5375], ["Zr", 0.9782, 0.2934, 0.6381], ["O", 0.0051, 0.5698, 0.4807], ["Zr", 0.6749, 0.047, 0.5184], ["O", 0.5496, 0.693, 0.893], ["La", 0.0786, 0.147, 0.5309], ["O", 0.5957, 0.1551, 0.5591], ["O", 0.3968, 0.4739, 0.8864], ["La", 0.9291, 0.6468, 0.6199], ["O", 0.6844, 0.7254, 0.4734], ["O", 0.7533, 0.8642, 0.8851], ["O", 0.2419, 0.7039, 0.484], ["O", 0.7815, 0.4909, 0.601], ["O", 0.8052, 0.0488, 0.7192], ["La", 0.3206, 0.3399, 0.6346], ["La", 0.5064, 0.7234, 0.5115], ["O", 0.7067, 0.9736, 0.6418], ["Zr", 0.3801, 0.9349, 0.7104], ["O", 0.0544, 0.0045, 0.476], ["La", 0.2423, 0.9777, 0.6157], ["O", 0.2464, 0.563, 0.9568], ["O", 0.102, 0.6545, 0.7671], ["O", 0.2877, 0.1865, 0.5747], ["O", 0.2863, 0.7949, 0.7422], ["O", 0.3747, 0.3812, 0.9867], ["O", 0.9883, 0.3019, 0.954], ["O", 0.6755, 0.2568, 0.7258], ["O", 0.8625, 0.8613, 0.9811], ["O", 0.3079, 0.9938, 0.9554], ["La", 0.0738, 0.4871, 0.909], ["O", 0.7783, 0.6023, 0.8467], ["Zr", 0.3043, 0.4753, 0.8249], ["Zr", 0.2447, 0.0479, 0.896], ["O", 0.4496, 0.0943, 0.8824], ["O", 0.9065, 0.7893, 0.5671], ["O", 0.6015, 0.1442, 0.8007], ["O", 0.2136, 0.2634, 0.4863]]}, "definitions": "The barrier for holes is the channel's valence edge less the insulator's, and that for electrons is the insulator's conduction edge less the channel's. By our own rule, the glass's valence edge passes over one filled level for every 20 anions, which in oxides usually puts it 0.2 to 0.7 eV under the highest, and with nitrogen can put it further. Its conduction edge passes over up to as many empty levels that are spread over fewer than ten atoms.", "run_times": ["r²SCAN and HSE06 on the channel's crystal in our DFT code (8 atoms): 26 s on 16 vCPUs (Intel Xeon).", "melt, quench and vibrations of the glass with PET-MAD, 6 runs (100 atoms): 2,197 to 2,716 s each on 4 vCPUs (AMD EPYC).", "r²SCAN relaxation of the glass in our DFT code, 6 runs (100 atoms): 167 to 1,066 s each on 16 vCPUs (AMD EPYC, Intel Xeon).", "levels of the glass in our DFT code, once with HSE06 and twice with dielectric-dependent PBE0, 6 runs (100 atoms): 274 to 711 s each on 16 vCPUs (AMD EPYC, Intel Xeon).", "melt and quench of the insulator on the channel with PET-MAD, 10 runs (212 atoms): 546 to 983 s each on 16 vCPUs (AMD EPYC, Intel Xeon).", "r²SCAN relaxation of the stack in our DFT code, 10 runs (212 atoms): 111 to 246 s each on 16 vCPUs (AMD EPYC, Intel Xeon)."]}